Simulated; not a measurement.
{"formula": "Sc6IrO12", "space_group": "R-3", "property": "Bader charges", "method": {"name": "r²SCAN, with Bader's analysis of the density", "program": "our DFT code", "known_error": "In our tests on over 100 crystals, our DFT code's and VASP's mean charges of an element differed by 0.01 e in the median, and by about 0.3 e at most, in perchlorates, where our DFT code's match a calculation with all the electrons."}, "notes": ["Sites are numbered by element in the order of the structure's list, and are given only where an element's atoms differ by 0.05 e or more.", "A Bader charge is not an oxidation state: in a salt it's usually smaller, and in an alloy it also counts how the atoms share the space.", "Our own script averages the atoms' charges, and gives any maximum of the density on a bond between two like atoms of a non-metal or metalloid to those atoms.", "The values leave out spin–orbit coupling.", "The remaining notes are on the crystal's structure and ground state.", "With spin–orbit coupling a gap in r²SCAN is usually too narrow, so it needn't be nearer the real one than the gap without.", "The magnetic orders were compared without spin–orbit coupling, which is strong on Ir, and can change which is lowest.", "r²SCAN can choose the wrong magnetic order, or give one to a crystal that really has none."], "caution": "The crystal's structure or ground state is in some doubt; see the notes after the results.", "values": {"mean_charges_e": {"Sc": 2.11, "Ir": 2.34, "O": -1.25}, "charges_of_unlike_sites_e": {"O1": -1.15, "O2": -1.36}, "mean_basin_volumes_Å3": {"Sc": 8.5, "Ir": 10.6, "O": 12.8}}, "structure": {"cell": {"a": 9.237, "c": 8.721}, "sites": [["Sc", "18f", 0.0343, 0.2498, 0.64], ["Ir", "3a", 0, 0, 0], ["O", "18f", 0.0271, 0.188, 0.8815], ["O", "18f", 0.0252, 0.2177, 0.3953]], "relaxed_in": "r²SCAN", "starting_structure": "a calculated one from the Alexandria database"}, "ground_state": {"method": "r²SCAN", "program": "our DFT code", "energy_above_hull_meV_per_atom": 4, "magnetic_order": "antiferromagnetic"}, "notes_on_the_results": {"notes": ["The remaining notes are on the crystal's structure and ground state.", "The ground state's band edges weren't searched for again with spin–orbit coupling, so its gap with that may be too wide.", "Without a U, the gap in r²SCAN of a compound with moments on an open d shell can be several times too narrow."]}, "run_times": {"this_property": ["Our DFT code, r²SCAN single point with Bader charges (38 atoms, 80 k-points, spin-polarised): 55 s on 16 vCPUs (AMD EPYC)."]}}